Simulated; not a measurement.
{"formula": "LaCoIr", "space_group": "C2/m", "property": "Mössbauer parameters", "of": {"nucleus": "193Ir"}, "method": {"name": "r²SCAN", "program": "dft", "known_error": "These runs use the DFT code's usual PAW data, as the ground state did."}, "notes": ["The hyperfine field rests on the calculated magnetic order, leaves out its orbital and dipolar parts, which can be as large, and isn't given as a value. It has hardly been tested at this nucleus, and may be several times off.", "Spin–orbit coupling is left out, which can move the gradients at and beside Ir. In our tests it moved some heavy elements' by next to nothing, and Bi's in Bi₂Se₃ by over half.", "The gradients are those of the magnetic state, whose order, uneven filling of the orbitals or slight distortion can give a site a gradient or an asymmetry that the structure's symmetry forbids.", "The remaining notes are on the crystal's structure and ground state.", "r²SCAN puts the magnetic metals Cr, Fe and Co too low in energy beside many of their compounds, so one that has been made can seem unstable, most of all where that element is among its competing phases.", "r²SCAN can give a metal moments that are too large, or that the real one lacks, and can choose the wrong order."], "caution": "The crystal's structure or ground state is in some doubt; see the notes after the results.", "structure": {"cell": {"a": 9.134, "b": 5.057, "c": 5.637, "beta": 123.44}, "sites": [["La", "4i", 0.3783, 0, 0.6369], ["Co", "4e", 0.25, 0.25, 0], ["Ir", "2a", 0, 0, 0], ["Ir", "2c", 0, 0, 0.5]], "relaxed_in": "r²SCAN", "starting_structure": "a calculated one from the Alexandria database"}, "values": {"sites": {"Ir1": {"isomer_shift_mm_per_s": 1.39, "quadrupole_splitting_mm_per_s": -4.23, "Vzz_1e21_V_per_m2": -25.5, "asymmetry": 0.7, "Vzz_axis": "at 37° to its shortest bond (to Co)", "contact_hyperfine_field_T": null}, "Ir2": {"isomer_shift_mm_per_s": 1.26, "quadrupole_splitting_mm_per_s": -5.63, "Vzz_1e21_V_per_m2": -36.1, "asymmetry": 0.27, "Vzz_axis": "at 36° to its shortest bond (to Co)", "contact_hyperfine_field_T": null}}, "mean_isomer_shift_mm_per_s": 1.32}, "ground_state": {"method": "r²SCAN", "program": "dft", "energy_above_hull_meV_per_atom": 109, "magnetic_order": "antiferromagnetic"}, "notes_on_the_results": {"notes": ["The parameters are for atoms at rest. Velocities are for the γ ray of 73 keV. The splitting has the sign of eQVzz, for the ground level's tabulated quadrupole moment Q of +751 mb (Stone, IAEA, INDC(NDS)-0833, 2021). A site's number counts its element's sites in the structure's order.", "At Ir1 the calculation gives a contact hyperfine field of size 26.9 T.", "At Ir2 the calculation gives a contact hyperfine field of zero.", "By Löwdin's projections in the DFT code, Ir1's d orbitals hold 8.03 electrons, and dxy + dx²−y² − (dxz + dyz)/2 − dz² is +0.16, with z along the axis of Vzz; Ir2's d orbitals hold 8.11 electrons, and dxy + dx²−y² − (dxz + dyz)/2 − dz² is +0.18, with z along the axis of Vzz. These counts move charge from anions to cations, so they compare only between sites with like neighbours, and to about 0.03 electron. A positive imbalance makes Vzz more positive, but uneven p orbitals, which aren't counted, often outweigh it.", "The isomer shift is against Ir metal, from the density at the nucleus by a straight line that is fitted to the measured shifts of 7 sites. So few sites make the known error itself unsure, and five of them are complex ions, which we calculated in salts of our own choice.", "The remaining notes are on the crystal's structure and ground state.", "The crystal's relaxation began in space group Imma with 6 atoms in the primitive cell, and didn't keep that symmetry.", "Against the structure on which the magnetic orders were first compared, the lowest one's relaxation strains the crystal by up to 5.2% and shifts atoms by up to 0.05 Å."]}, "run_times": {"this_property": ["r²SCAN single point with electric field gradients (12 atoms, 980 k-points, spin-polarised): 2.5 min on 16 vCPUs (Intel Xeon).", "r²SCAN single point with electric field gradients on a coarser k-mesh as a check (12 atoms, 500 k-points, spin-polarised): 85 s on 16 vCPUs (Intel Xeon).", "r²SCAN single point (12 atoms, 500 k-points, spin-polarised): 60 s on 16 vCPUs (AMD EPYC).", "Together these used 79 vCPU-minutes."]}}